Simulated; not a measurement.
{"formula": "Mg2Sc3CrS8", "space_group": "R-3m", "property": "relaxed structure and formation energy", "method": {"name": "r²SCAN", "program": "dft", "known_error": "On compounds other than oxides and halides in our tests, it missed measured formation enthalpies by 0.06 eV per atom and volumes by 1.6% on average. Its competing phases and elements may have used any of our builds. Put on one zero, their energies agreed within 0.13 meV per atom in nine of ten, but about one magnetic run in fifty ended in another state."}, "notes": ["A learned potential took the relaxation's first steps, and DFT finished it. No distortion of lower symmetry was looked for, except any that an order of spins or orbitals brings, so the crystal may be unstable against one.", "The hull is built from a list of measured and predicted phases of these elements, in the same method. Most of those were relaxed by a learned potential and then loosely by DFT, which in a few left the potential's cell as it was.", "In our tests the cohesive energies of 22 transition metals missed by 0.4 eV per atom on average, and a compound carries its elements' errors in proportion.", "A label such as S1 counts that element's sites, in the structure's order.", "Our list of phases has no other structure of this formula, so none was compared.", "The relaxed crystal is itself among the listed phases, one from the Materials Project.", "Its gap is called direct or indirect in the zone of the magnetic cell, which is twice as large as the crystal's primitive cell and folds its bands.", "r²SCAN can choose the wrong magnetic order, or give one to a crystal that really has none."], "caution": "Some of these results are doubtful; see the notes after them.", "values": {"formation_energy_eV_per_atom": -1.838, "energy_above_hull_meV_per_atom": 21, "cohesive_energy_eV_per_atom": 4.88, "band_gap_eV": 1.89, "gap_is_direct": false, "least_direct_gap_eV": 2.11, "density_g_per_cm3": 2.79, "volume_Å3_per_atom": 20.94, "magnetic_order": "antiferromagnetic", "kind_of_order_is_decided_in_this_method": true, "net_moment_μB_per_formula_unit": 0.0, "dimensions_of_bonding": 3, "is_polar": false, "nearest_neighbours_Å": {"Mg–S": 2.41, "Cr–S": 2.47, "Sc–S": 2.56}, "neighbours": {"Mg": "4 S (1 at 2.41 and 3 at 2.46 Å) [MgS₄ tetrahedron]", "Sc": "6 S (2 at 2.56 and 4 at 2.58 Å) [ScS₆ octahedron, angles 83 to 97°]", "Cr": "6 S at 2.47 Å [CrS₆ octahedron]", "S1": "1 Mg at 2.41 Å and 3 Sc at 2.56 Å", "S2": "1 Mg at 2.46 Å, 1 Cr at 2.47 Å and 2 Sc at 2.58 Å"}, "shortest_distances_of_other_pairs_Å": {"Sc–Cr": 3.72, "Sc–Sc": 3.74}, "lowest_mixture_of_other_formulas": [{"formula": "MgSc2S4", "space_group": "Fd-3m", "share_of_atoms": 0.75, "formation_energy_eV_per_atom": -2.062, "structure_is_from": "the Materials Project"}, {"formula": "MgCr2S4", "space_group": "Fd-3m", "share_of_atoms": 0.25, "formation_energy_eV_per_atom": -1.248, "structure_is_from": "the Materials Project"}], "energy_above_that_mixture_meV_per_atom": 21}, "structure": {"cell": {"a": 7.471, "c": 18.196}, "sites": [["Mg", "6c", 0, 0, 0.3743], ["Sc", "9d", 0.5, 0, 0.5], ["Cr", "3a", 0, 0, 0], ["S", "6c", 0, 0, 0.242], ["S", "18h", 0.1523, 0.8477, 0.0817]], "relaxed_in": "r²SCAN", "before_relaxation": {"source": "a calculated one from the Materials Project", "space_group": "R-3m", "cell": {"a": 7.491, "c": 18.225}, "sites": [["Mg", "6c", 0, 0, 0.3746], ["Sc", "9d", 0.5, 0, 0.5], ["Cr", "3a", 0, 0, 0], ["S", "6c", 0, 0, 0.2422], ["S", "18h", 0.152, 0.848, 0.0817]]}}, "notes_on_the_results": {"notes": ["Through its 4 S, Mg shares corners with 9 Sc and 3 Cr. Through its 6 S, Sc shares edges with 4 Sc and 2 Cr, and corners with 6 Mg. Through its 6 S, Cr shares edges with 6 Sc, and corners with 6 Mg.", "The formation energy is relative to hcp Mg, hcp Sc (ferromagnetic in r²SCAN, unlike the real metal; the moments lower that metal by about 40 meV per Sc atom), antiferromagnetic bcc Cr and orthorhombic S₈.", "Without a U, the gap in r²SCAN of a compound with moments on an open d shell can be several times too narrow."]}, "run_times": {"relaxation_and_ground_state": ["The learned potential PET-OMat, first guess at the structure, which DFT may not use (14 atoms): 11 s on 4 vCPUs (AMD EPYC).", "r²SCAN single point, 9 runs: from 9 s (14 atoms, 3×3×3 k-mesh, light settings) to 47 s (28 atoms, 64 k-points, spin-polarised) on 4 vCPUs, summing to 2.5 min.", "r²SCAN single point, 2 runs (28 atoms, 32 k-points, spin-polarised, light settings): 12 to 13 s each on 16 vCPUs (AMD EPYC).", "r²SCAN relaxation (14 atoms, 3×3×3 k-mesh, spin-polarised, 5 steps): 17 s on 4 vCPUs (Intel Xeon 6975P-C).", "r²SCAN single point with band energies, 2 runs (28 atoms, 64 k-points, spin-polarised): 89 s (bands at 18 k-points) and 90 s (bands at 26 k-points) on 4 vCPUs (Intel Xeon).", "Together these used 30 vCPU-minutes."]}}